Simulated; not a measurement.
{"formula": "MgFeTiO4", "space_group": "P4_1", "property": "band gap", "method": {"name": "HSE06, without phonons or spin–orbit coupling", "program": "dft", "known_error": "In our tests on 44 magnetic insulators of 3d metals, HSE06 missed the measured gap, mostly an edge of absorption, by 0.7 eV on average, and was usually too wide."}, "notes": ["Whether the gap is direct is judged in the zone of the magnetic cell, which is twice as large as the crystal's primitive cell and folds its bands.", "The remaining notes are on the crystal's structure and ground state.", "r²SCAN+U can choose the wrong magnetic order, or give one to a crystal that really has none.", "With a U, an order of the d orbitals can distort a crystal far more than it really does."], "caution": "The crystal's structure or ground state is in some doubt; see the notes after the results.", "values": {"band_gap_eV": 2.35, "gap_type": "indirect", "least_direct_gap_eV": 2.38, "sizes_of_the_largest_moments_within_atomic_spheres_μB": {"Fe": 3.44}}, "structure": {"cell": {"a": 6.041, "c": 8.471}, "sites": [["Mg", "4a", 0.2409, 0.2505, 0], ["Fe", "4a", 0.2506, 0.4966, 0.3781], ["Ti", "4a", 0.0039, 0.2632, 0.6204], ["O", "4a", 0.0085, 0.2257, 0.3934], ["O", "4a", 0.0236, 0.7576, 0.3592], ["O", "4a", 0.2273, 0.4791, 0.6318], ["O", "4a", 0.2394, 0.5338, 0.118]], "relaxed_in": "r²SCAN+U (U = 2.5 eV on Fe and 1.4 eV on Ti)", "starting_structure": "a calculated one from the Open Quantum Materials Database"}, "ground_state": {"method": "r²SCAN+U", "program": "dft", "energy_above_hull_meV_per_atom": 23, "band_gap_eV": 1.8, "magnetic_order": "antiferromagnetic"}, "notes_on_the_results": {"notes": ["The remaining notes are on the crystal's structure and ground state.", "The crystal's relaxation began in space group P4_122 with 28 atoms in the primitive cell, and didn't keep that symmetry.", "The lowest calculated mixture of competing phases rests on the fitted energy of Fe, with which that metal's compounds are usually off by 0.1 eV for each of its atoms, and seldom by over 0.3. Alloys and other metal-rich compounds of Fe are left out in r²SCAN+U, and one of them might lower the mixture."]}, "run_times": {"this_property": ["HSE06 single point with band energies (56 atoms, 8 k-points, bands at 2 k-points, spin-polarised): 2.3 min on 32 vCPUs (AMD EPYC)."]}}